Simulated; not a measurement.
{"subject": "cubic SrTiO₃ with F on 1.23% of the O sites (6.2×10²⁰ cm⁻³)", "series": ["Dopants on 1.23% of the O sites of cubic SrTiO₃ (6.2×10²⁰ cm⁻³)", "F on O in cubic SrTiO₃"], "host": {"name": "cubic SrTiO₃", "space_group": "Pm-3m", "conventional_vectors_ang": {"a": [3.907, 0.0, 0.0], "b": [0.0, 3.907, 0.0], "c": [0.0, 0.0, 3.907]}, "about": "Its lattice was relaxed beforehand in our DFT code, with r²SCAN. It's kept cubic, as at room temperature, though its octahedra would turn at 0 K.", "conduction_edge_at": "Γ", "valence_edge_at": "R"}, "cell": {"about": "One neutral dopant in a periodic cell with the undoped lattice, so the dopants form an ordered array, all of them substitutional, with no pairs, clusters or compensating defects. It doesn't show whether so much can be dissolved, or how much of it would be active in a real sample. In particular, one neutral dopant can't form a negative DX centre by taking another's electron.", "formula": "Sr27Ti27O80F", "nearest_dopants_apart_ang": 11.7, "vectors_ang": [[11.72, 0.0, 0.0], [0.0, 11.72, 0.0], [0.0, 0.0, 11.72]]}, "structure": {"method": "r²SCAN in VASP 6.6.1 (our patched build), on a k-mesh of 3×3×3, through Γ, with our own optimiser. PBEsol first relaxed 6 starts with no symmetry in a cell of 80 atoms: the dopant on its site, with its neighbours moved out or in, with a bond broken in either of two ways, and shaken. r²SCAN then relaxed the lowest few there, each with the symmetry that it nearly had, and the best once more with no symmetry and a bond stretched. The lowest, and up to three others that might be lower at this concentration, were then relaxed in this cell. A form with less symmetry is taken only if it's lower by about 0.03 eV. In r²SCAN, a dopant whose valence differs from the replaced atom's began with a moment, and unless one is given lost it, or was lower without it. A hybrid's own relaxation, which wasn't run, might trap a carrier that this leaves free.", "site": "O site, beside 2 Ti", "point_group": "4/mmm", "keeps_the_site's_symmetry": true, "dopant's_move_ang": 0.0, "bonds_ang": ["Ti 2.082", "Ti 2.082"], "the_replaced_atom's_bonds_ang": ["Ti 1.953", "Ti 1.953"], "atoms_near_the_dopant_ang": ["F 0.000 0.000 0.000", "Ti 2.082 0.000 0.000", "Ti -2.082 0.000 0.000", "O 1.908 -1.932 0.000", "O 1.908 0.000 -1.932", "O 1.908 0.000 1.932", "O 1.908 1.932 0.000", "O -1.908 -1.932 0.000", "O -1.908 0.000 -1.932", "O -1.908 0.000 1.932", "O -1.908 1.932 0.000", "Sr 0.000 -1.982 -1.982", "Sr 0.000 -1.982 1.982", "Sr 0.000 1.982 -1.982", "Sr 0.000 1.982 1.982", "O 3.909 0.000 0.000", "O -3.909 0.000 0.000", "O 0.000 0.000 3.924", "O 0.000 0.000 -3.924", "O 0.000 3.924 0.000", "O 0.000 -3.924 0.000"], "notes": ["Some starts went lower by distorting the host throughout the cell, and those forms weren't taken."]}, "lattice_strain": {"method": "r²SCAN in VASP 6.6.1 (our patched build): the doped cell's stress, less the undoped cell's and corrected for the plane waves' cutoff and the forces left on its atoms, over the host's stiffness. This is the strain that would free the cell, to first order, averaged over the dopant's orientations. It includes the free carriers' own effect. The bands below are at the undoped lattice, and the gap's further change is the undoped host's under this strain, in r²SCAN.", "known_error": "Against measured lattices, for 17 dopants in Si, Ge, diamond, GaAs, GaSb and two oxides, the median error in the strain over the dopants' density was 0.25 Å³, or 9%, with every sign right, which passed our check. In those oxides, Nb's in SrTiO₃ was 1% too large, and Sn's in In₂O₃ 37% too small. It has no layered host.", "mean_linear_strain_percent": 0.058, "linear_strain_over_the_dopants'_density_ang3": 0.93, "gap's_further_change_eV": -0.004}, "bands": {"method": "Each method is a self-consistent run in VASP 6.6.1 (our patched build) on the structure above, with a Gaussian smearing of 0.08 eV and no spin–orbit coupling. Our own script unfolds its orbitals by projecting them on the host's Bloch states. A doped cell's band edge is where most of the weight of the host's edge state has gone, so the dopant's own states may lie in the gap beyond it. Where the dopant splits degenerate states, an edge or valley is the mean of those that fold onto one k-point of the cell. Changes are from the same cell with no dopant, and an edge's own shift is against the mean potential at the cores of the host's atoms beyond the dopant's neighbours. A share on an atom is that of the weight within all the atoms' spheres. Carriers count as free where over half of their orbital (or 35%, if that gives a whole number of them) lies on the host's few states nearest the edge, or nearly all on its nearest dozen, and the edge itself holds some. Two filled orbitals that share one such state evenly count as one. The plane waves reach 430 eV, with the PAW files F, O_GW, Sr_sv and Ti_sv. The undoped host's Fermi surface for that many carriers comes from fine k-meshes of its primitive cell, in the same method, at 0 K, and gives the rigid bands' values. The unfolded band's shift and slope at 4 pairs of k-points then give the values with the dopant, and those with the same carriers in a uniform background in its place. Those points lie away from the array's Bragg planes, on HSE06's surface for the nearest of 0.5, 1, 2 or 3 carriers in the cell. An ordered array also slows an orbital just by mixing in the host's states that it folds nearby, as a random alloy wouldn't. So the slope is divided by that which the same mixture of up to 14 of the nearest would have in the rigid bands. The Fermi level and the edges keep the array's repulsion between those states, except among nearly level ones, whose mean is taken. The optical mass is ne²/ε₀ωp², with ωp unscreened, so a measured plasma edge lies lower by about √ε∞. It has no enhancement by phonons. None of these functionals has the carriers' dynamical screening, which narrows a real doped crystal's gap, and only the hybrid has part of their exchange. The array folds host states near the conduction edge onto each other, and the dopant's self-consistent potential mixes them. The scattering potential is the root-mean-square matrix element between those that first become nearly level, about 0.04 eV from the edge and 0.54 Å⁻¹ apart, times the cell's volume. Where a second band is nearly level at the same wavevector, the mean includes the element with it too, which may be zero by symmetry. In the Born approximation the rate of scattering between them goes as its square. It isn't a mobility, and says nothing of scattering between other states. It's left out where the dopant mixes them strongly with further levels.", "known_error": "The masses missed our check against measured plasma energies: for 10 pairs of host and dopant, HSE06's median error was 32%, and the meta-GGAs' 19 to 34%. In HSE06, Mo in In₂O₃ got no mass, and counts as a miss. P in Ge was within 1%, Sn in In₂O₃ about 10% too light, C in GaAs 45% too heavy, and Nb in SrTiO₃ 65% too light. Two labs' masses for Al in ZnO themselves differ by a factor of 1.8. The rise of the absorption edge, or of the Fermi level over the valence edge, missed our check: for 10 donors in oxides and GaN, HSE06's was always above the measured one, by a median of 0.24 eV, or 82%, and the meta-GGAs' by 0.23 to 0.29 eV. It had the right order in 39 of the 41 pairs of one lab's samples that differ by over 0.05 eV. The gap's narrowing by carriers missed our check: for Si in β-Ga₂O₃ and Zn in GaAs, HSE06 gave only about 12% of that inferred from measurements, and the meta-GGAs about 5%. In our tests on F in ZnO and Al in Si, a cutoff of 620 eV with finer grids moved the meta-GGAs' change of gap, Fermi level and mass by at most 1%. For Al in 54 atoms of Si, a finer k-mesh moved HSE06's by 3%, 1% and under 1%. The array's shape matters. For 147 dopants in two shapes of cell, scaled to one concentration, r²SCAN's change of gap differed by a median of 0.012 eV (28% of it), and for one in ten by over 0.04 eV, or more than its own size. Between two shapes of cell, for 120 donors and acceptors in r²SCAN, the dopant's effect on the Fermi level differed by a median of 0.006 eV (2% of its depth), and for one in ten by over 0.04 eV (9%). Its effect on the mass differed by under 4% of the mass for nine in ten.", "r²SCAN, a meta-GGA": {"k_mesh": "4×4×4, shifted off Γ", "spin": "It was run without spin.", "outcome": "Each dopant gives 1 free electron to the host's conduction band, or 6.2×10²⁰ cm⁻³.", "undoped_gap_eV": 2.279, "gap_change_eV": 0.079, "conduction_edge": {"shift_eV": 0.042, "weight_kept_percent": 99, "on_the_dopant_percent": 0.0}, "valence_edge": {"shift_eV": -0.037, "weight_kept_percent": 99, "on_the_dopant_percent": 0.1, "split_between": [{"shift_eV": -0.204, "weight_percent": 11}, {"shift_eV": -0.016, "weight_percent": 87}]}, "free_electrons": {"with_the_dopant": {"fermi_level_above_the_conduction_edge_eV": 0.11, "fermi_level_above_the_valence_edge_eV": 2.468, "optical_mass_in_electron_masses": 0.734, "unscreened_plasma_energy_eV": 1.08}, "undoped_in_a_uniform_background": {"gap_change_eV": 0.052, "fermi_level_above_the_conduction_edge_eV": 0.112, "optical_mass_in_electron_masses": 0.714, "unscreened_plasma_energy_eV": 1.1}, "undoped_with_rigid_bands": {"fermi_level_above_the_conduction_edge_eV": 0.112, "optical_mass_in_electron_masses": 0.711, "unscreened_plasma_energy_eV": 1.1, "states_at_the_fermi_level_per_eV_cm3": 9.3e+21}, "rigid_bands'_change_with_spin_orbit_coupling": {"fermi_level's_depth_eV": 0.009, "optical_mass_percent": 2}}, "band_at_the_fermi_surface": {"slope_over_the_undoped_band's": 0.97, "at_each_pair_of_k_points": [0.99, 0.95, 0.95, 0.99], "with_only_the_seven_nearest_put_down_to_the_array": 0.97, "with_the_array's_own_slowing": 0.97, "weight_kept_percent": 98, "on_the_dopant_percent": 0.0, "on_the_replaced_atom_when_undoped_percent": 0.0}, "scattering_potential_for_electrons_eV_ang3": 3.0}, "TASK, a meta-GGA made for band gaps": {"k_mesh": "4×4×4, shifted off Γ", "spin": "It was run without spin.", "outcome": "Each dopant gives 1 free electron to the host's conduction band, or 6.2×10²⁰ cm⁻³.", "undoped_gap_eV": 2.708, "gap_change_eV": 0.087, "conduction_edge": {"shift_eV": 0.048, "weight_kept_percent": 99, "on_the_dopant_percent": 0.0}, "valence_edge": {"shift_eV": -0.039, "weight_kept_percent": 98, "on_the_dopant_percent": 0.1, "split_between": [{"shift_eV": -0.207, "weight_percent": 12}, {"shift_eV": -0.016, "weight_percent": 87}]}, "free_electrons": {"with_the_dopant": {"fermi_level_above_the_conduction_edge_eV": 0.101, "fermi_level_above_the_valence_edge_eV": 2.896, "optical_mass_in_electron_masses": 0.762, "unscreened_plasma_energy_eV": 1.06}, "undoped_in_a_uniform_background": {"gap_change_eV": 0.059, "fermi_level_above_the_conduction_edge_eV": 0.103, "optical_mass_in_electron_masses": 0.742, "unscreened_plasma_energy_eV": 1.07}, "undoped_with_rigid_bands": {"fermi_level_above_the_conduction_edge_eV": 0.102, "optical_mass_in_electron_masses": 0.744, "unscreened_plasma_energy_eV": 1.07, "states_at_the_fermi_level_per_eV_cm3": 1e+22}}, "band_at_the_fermi_surface": {"slope_over_the_undoped_band's": 0.98, "at_each_pair_of_k_points": [0.99, 0.96, 0.96, 0.99], "with_only_the_seven_nearest_put_down_to_the_array": 0.98, "with_the_array's_own_slowing": 0.97, "weight_kept_percent": 99, "on_the_dopant_percent": 0.0, "on_the_replaced_atom_when_undoped_percent": 0.0}, "scattering_potential_for_electrons_eV_ang3": 3.0}, "LAK, a meta-GGA made for gaps and bonding": {"k_mesh": "4×4×4, shifted off Γ", "spin": "It was run without spin.", "outcome": "Each dopant gives 1 free electron to the host's conduction band, or 6.2×10²⁰ cm⁻³.", "undoped_gap_eV": 2.488, "gap_change_eV": 0.079, "conduction_edge": {"shift_eV": 0.042, "weight_kept_percent": 99, "on_the_dopant_percent": 0.0}, "valence_edge": {"shift_eV": -0.037, "weight_kept_percent": 98, "on_the_dopant_percent": 0.1, "split_between": [{"shift_eV": -0.203, "weight_percent": 11}, {"shift_eV": -0.016, "weight_percent": 88}]}, "free_electrons": {"with_the_dopant": {"fermi_level_above_the_conduction_edge_eV": 0.107, "fermi_level_above_the_valence_edge_eV": 2.673, "optical_mass_in_electron_masses": 0.768, "unscreened_plasma_energy_eV": 1.06}, "undoped_in_a_uniform_background": {"gap_change_eV": 0.053, "fermi_level_above_the_conduction_edge_eV": 0.109, "optical_mass_in_electron_masses": 0.747, "unscreened_plasma_energy_eV": 1.07}, "undoped_with_rigid_bands": {"fermi_level_above_the_conduction_edge_eV": 0.108, "optical_mass_in_electron_masses": 0.745, "unscreened_plasma_energy_eV": 1.07, "states_at_the_fermi_level_per_eV_cm3": 9.5e+21}}, "band_at_the_fermi_surface": {"slope_over_the_undoped_band's": 0.97, "at_each_pair_of_k_points": [1.0, 0.95, 0.95, 0.98], "with_only_the_seven_nearest_put_down_to_the_array": 0.97, "with_the_array's_own_slowing": 0.97, "weight_kept_percent": 98, "on_the_dopant_percent": 0.0, "on_the_replaced_atom_when_undoped_percent": 0.0}, "scattering_potential_for_electrons_eV_ang3": 6.0}, "no_result": {"HSE06": "It wasn't run in this cell."}, "agreement": "The methods agree on the number of free carriers. At the undoped lattice the gap widens in r²SCAN, TASK and LAK. Against the rigid bands', the optical mass changes by no more than 8% in r²SCAN, TASK and LAK."}, "run_times": ["PBEsol relaxation of a doped cell in VASP, 6 runs (80 atoms): 965 to 2,198 s each on 8 vCPUs (AMD EPYC, Intel Xeon).", "r²SCAN relaxation of a doped cell in VASP, 3 runs (80 to 135 atoms): 1,180 to 4,572 s each on 32 vCPUs (AMD EPYC, Intel Xeon).", "r²SCAN bands of the doped cell in VASP (135 atoms): 2,120 s on 32 vCPUs (AMD EPYC).", "r²SCAN stress of the doped cell in VASP (135 atoms): 1,713 s on 32 vCPUs (AMD EPYC).", "r²SCAN stress of the undoped cell in VASP (135 atoms): 1,156 s on 32 vCPUs (AMD EPYC).", "r²SCAN bands of the undoped cell in VASP (135 atoms): 1,382 s on 32 vCPUs (AMD EPYC).", "r²SCAN bands of the undoped cell with carriers in a uniform background in VASP (135 atoms): 2,423 s on 32 vCPUs (Intel Xeon).", "TASK bands of the doped cell in VASP (135 atoms): 3,527 s on 32 vCPUs (AMD EPYC).", "TASK bands of the undoped cell in VASP (135 atoms): 2,376 s on 32 vCPUs (AMD EPYC).", "TASK bands of the undoped cell with carriers in a uniform background in VASP (135 atoms): 2,158 s on 32 vCPUs (AMD EPYC).", "LAK bands of the doped cell in VASP (135 atoms): 1,494 s on 32 vCPUs (AMD EPYC).", "LAK bands of the undoped cell in VASP (135 atoms): 1,164 s on 32 vCPUs (AMD EPYC).", "LAK bands of the undoped cell with carriers in a uniform background in VASP (135 atoms): 1,517 s on 32 vCPUs (AMD EPYC)."]}